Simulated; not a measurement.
{"formula": "Ca4TiN4", "space_group": "P-1", "property": "Seebeck coefficient against doping and temperature", "of": {"carriers": "electrons"}, "method": {"name": "Boltzmann equation at a constant relaxation time, on HSE06's bands with spin–orbit coupling, as our own script fitted them to its levels and r²SCAN's", "program": "The DFT code and BoltzTraP2 26.3.1", "known_error": "In our only tests with gaps over 1 eV in r²SCAN, on three oxides and TiCoSb, whose gaps reach 2.2 eV, it fell short of all 14 measured coefficients, typically by a third. Our checks add no k-points between the lines that a note describes, so a value can occasionally be off by several times what they show, above all where many bands cross near an edge, as in a supercell."}, "notes": ["Each mass is that of one parabolic band with as many electrons and the same conductivity or Seebeck coefficient.", "The values without an axis are for grains of all orientations side by side. In so low a symmetry the axes are the conductivity's principal ones, which are found anew at each doping and temperature.", "While one sign of carrier conducts, the coefficient depends on how the relaxation time changes with energy, and not on its length. The second set of values has scattering in proportion to the density of states, which in doped crystals missed measurements by more, nearly always falling short, and sometimes had the wrong sign.", "The highest power factor is sought among the dopings of 10¹⁷ to 10²¹ per cm³ that give the coefficient the carriers' own sign, and leave the Fermi level within 0.5 eV of the gap.", "Doping only moves the Fermi level in the static crystal's bands, which is crude at 10²¹ per cm³. Phonon drag and polarons are left out, and whether the crystal can be so doped or so heated isn't calculated.", "The remaining notes are on the crystal's structure and ground state.", "The gap in r²SCAN is typically 20 to 30% too narrow, by our tests."], "structure": {"cell": {"a": 5.972, "b": 6.009, "c": 8.957, "alpha": 71.69, "beta": 79.55, "gamma": 67.97}, "sites": [["Ca", "2i", 0.2287, 0.4204, 0.3231], ["Ca", "2i", 0.2358, 0.9543, 0.1063], ["Ca", "2i", 0.2611, 0.7703, 0.5189], ["Ca", "2i", 0.2706, 0.5191, 0.9274], ["Ti", "2i", 0.284, 0.1523, 0.7435], ["N", "2i", 0.0294, 0.2916, 0.8898], ["N", "2i", 0.1186, 0.1674, 0.5718], ["N", "2i", 0.482, 0.3649, 0.696], ["N", "2i", 0.487, 0.824, 0.8639]], "relaxed_in": "r²SCAN", "starting_structure": "a measured one from the Crystallography Open Database"}, "values": {"net_doping_per_cm3": [1e+18, 1e+19, 1e+20, 1e+21], "seebeck_coefficient_microvolt_per_K": {"300 K": [-410, -219, -74, -21], "600 K": [-504, -308, -134, -46], "900 K": [-562, -365, -182, -70]}, "seebeck_coefficient_with_scattering_by_density_of_states_microvolt_per_K": {"300 K": [-362, -174, -42, 35], "600 K": [-448, -254, -84, 38], "900 K": [-499, -302, -119, 26]}, "seebeck_coefficient_by_axis_microvolt_per_K": {"best conducting": {"300 K": [-411, -220, -76, -33], "600 K": [-507, -311, -138, -66], "900 K": [-569, -373, -192, -94]}, "second": {"300 K": [-411, -220, -75, -9], "600 K": [-505, -310, -136, -24], "900 K": [-562, -365, -180, -41]}, "third": {"300 K": [-407, -216, -69, -3], "600 K": [-496, -300, -123, -18], "900 K": [-547, -350, -163, -40]}}, "conductivity_over_relaxation_time_1e18_per_ohm_m_s": {"300 K": [0.053, 0.52, 4.8, 27], "600 K": [0.049, 0.48, 4.5, 26], "900 K": [0.044, 0.44, 4.1, 24]}, "conductivity_over_relaxation_time_by_axis_1e18_per_ohm_m_s": {"best conducting": {"300 K": [0.067, 0.66, 6.1, 43], "600 K": [0.063, 0.63, 5.9, 41], "900 K": [0.058, 0.58, 5.5, 39]}, "second": {"300 K": [0.053, 0.53, 4.8, 27], "600 K": [0.05, 0.49, 4.6, 25], "900 K": [0.045, 0.45, 4.2, 22]}, "third": {"300 K": [0.038, 0.37, 3.3, 11], "600 K": [0.034, 0.34, 3.0, 11], "900 K": [0.029, 0.29, 2.6, 10]}}, "fermi_level_above_the_conduction_band_bottom_eV": {"300 K": [-0.06, 0.01, 0.14, 0.48], "600 K": [-0.17, -0.05, 0.12, 0.46], "900 K": [-0.31, -0.13, 0.08, 0.42]}, "conductivity_mass_in_electron_masses": {"300 K": [0.53, 0.54, 0.59, 1.1], "600 K": [0.58, 0.58, 0.63, 1.1], "900 K": [0.64, 0.64, 0.69, 1.2]}, "seebeck_mass_in_electron_masses": {"300 K": [0.52, 0.53, 0.55, 0.7], "600 K": [0.54, 0.54, 0.56, 0.77], "900 K": [0.57, 0.57, 0.59, 0.8]}, "highest_power_factor_over_relaxation_time_1e10_W_per_m_K2_s": {"300 K": 3.0, "600 K": 8.1, "900 K": 14}, "doping_at_that_power_factor_per_cm3": {"300 K": 3e+19, "600 K": 1e+20, "900 K": 2e+20}, "seebeck_coefficient_at_that_power_factor_microvolt_per_K": {"300 K": -131, "600 K": -136, "900 K": -141}, "gap_of_these_bands_eV": 2.48}, "ground_state": {"method": "r²SCAN", "program": "dft", "energy_above_hull_meV_per_atom": 0, "magnetic_order": "none"}, "notes_on_the_results": {"notes": ["The bands are r²SCAN's, corrected by a fit to HSE06's own levels at 40 k-points. Near the edges the fit misses a point that is left out of it by about 5 meV, on average.", "The bands have a gap of 2.48 eV, against a gap of 1.94 eV in r²SCAN with spin–orbit coupling.", "Within 0.3 eV of their bottom, the conduction bands have minima at Γ (one valley).", "The sums count the calculated bands' states within 1.2 eV of the band edges, with BoltzTraP2's limit on the Fermi function's argument (fd._FD_XMAX) set to 60. For the second set, our script finds the mean squared velocity at each energy in bins of 0.005 meV, on up to eight randomly shifted k-meshes.", "BoltzTraP2 interpolated the bands from 2,100 k-points that symmetry leaves distinct, and misses further points near the edges by about 1 meV. The crystal's lattice planes lie up to 8.5 Å apart, so each k-point near a band edge was put on a line of 16 across the zone, at right angles to those planes. As a check, the sums were repeated with lines of half as many, and with a Fourier series that is smoother from one line to the next, each time with other random shifts. That changes the given tables of Seebeck coefficients and conductivities by 5% or less, with a coefficient's size taken as at least 86 μV/K and at most 500."]}, "run_times": {"this_property": ["r²SCAN+SOC single point with band energies, 26 runs (18 atoms, 32 k-points): from 22 s (bands at 10 k-points) to 5.7 min (bands at 99 k-points) on 16 vCPUs, summing to 43 min.", "Gaussian-process model of a hybrid's correction to the bands, 3 runs: 1 to 4 s each on 4 vCPUs (AMD EPYC), summing to 7 s.", "HSE06+SOC single point with band energies, 3 runs (18 atoms, 18 k-points, light settings): from 2.6 min (bands at 9 k-points) to 3.1 min (bands at 12 k-points) on 16 vCPUs (AMD EPYC), summing to 8.5 min.", "BoltzTraP2, band interpolation and Boltzmann transport, 3 runs (18 atoms, 11 bands): from 31 s (1,052 irreducible k-points) to 69 s (2,100 irreducible k-points) on 4 vCPUs (AMD EPYC), summing to 2.7 min.", "BoltzTraP2, band interpolation and search for valleys (18 atoms, 11 bands, 321 irreducible k-points): 9 s on 4 vCPUs (AMD EPYC).", "Together these used 14 vCPU-hours."]}}